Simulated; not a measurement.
{"formula": "CaAlAs", "space_group": "Pnma", "property": "relaxed structure and formation energy", "method": {"name": "r²SCAN", "program": "dft", "known_error": "On compounds other than oxides and halides in our tests, it missed measured formation enthalpies by 0.06 eV per atom and volumes by 1.6% on average. Its competing phases and elements may have used any of our builds. Put on one zero, their energies agreed within 0.13 meV per atom in nine of ten, but about one magnetic run in fifty ended in another state."}, "notes": ["A learned potential took the relaxation's first steps, and DFT finished it. No distortion of lower symmetry was looked for, except any that an order of spins or orbitals brings, so the crystal may be unstable against one.", "The hull is built from a list of measured and predicted phases of these elements, in the same method. Most of those were relaxed by a learned potential and then loosely by DFT, which in a few left the potential's cell as it was.", "The formation energy is relative to fcc Ca, fcc Al and black As (not its usual form).", "Our list of phases has no other structure of this formula, so none was compared."], "caution": "Some of these results are doubtful; see the notes after them.", "values": {"formation_energy_eV_per_atom": -0.902, "energy_above_hull_meV_per_atom": 84, "cohesive_energy_eV_per_atom": 3.75, "band_gap_eV": 0.0, "states_at_fermi_level_per_eV_per_atom": 0.08, "unenhanced_sommerfeld_coefficient_mJ_per_K2_per_mol_of_atoms": 0.19, "density_g_per_cm3": 3.31, "volume_Å3_per_atom": 23.72, "magnetic_order": "none", "dimensions_of_bonding": 3, "is_polar": false, "nearest_neighbours_Å": {"Al–As": 2.49, "Ca–As": 2.97}, "neighbours": {"Ca": "5 As (1 at 2.97, 2 at 3.06 and 2 at 3.08 Å) [distorted CaAs₅ square pyramid]", "Al": "2 As at 2.49 and 2.54 Å and 2 Al at 2.63 Å", "As": "2 Al at 2.49 and 2.54 Å (138° apart) and 5 Ca (1 at 2.97, 2 at 3.06 and 2 at 3.08 Å)"}, "shortest_distances_of_other_pairs_Å": {"Ca–Al": 3.28, "Ca–Ca": 3.88}, "lowest_mixture_of_other_formulas": [{"formula": "Ca3AlAs3", "space_group": "Pnma", "share_of_atoms": 0.778, "formation_energy_eV_per_atom": -1.268, "structure_is_from": "the Materials Project"}, {"formula": "Al", "share_of_atoms": 0.222}], "energy_above_that_mixture_meV_per_atom": 84}, "structure": {"cell": {"a": 7.236, "b": 4.535, "c": 8.674}, "sites": [["Ca", "4c", 0.1296, 0.25, 0.1684], ["Al", "4c", 0.49, 0.25, 0.9235], ["As", "4c", 0.158, 0.25, 0.8268]], "relaxed_in": "r²SCAN", "before_relaxation": {"source": "a calculated one from the Alexandria database", "space_group": "Pnma", "cell": {"a": 7.264, "b": 4.544, "c": 8.748}, "sites": [["Ca", "4c", 0.1312, 0.25, 0.1687], ["Al", "4c", 0.4915, 0.25, 0.9242], ["As", "4c", 0.1575, 0.25, 0.8277]]}}, "notes_on_the_results": {"notes": ["The states at the Fermi level are averaged over about 0.1 eV. Its bands overlap so little that this average may be what gives it most of them, so they and the Sommerfeld coefficient are only rough.", "Through its 5 As, Ca shares edges with 6 Ca, and corners with 8 Ca (Ca–As–Ca 119 to 153°). That count leaves out Al.", "No moments survive from a start with parallel spins.", "It has no gap, as the valence and conduction bands overlap, by at least 0.12 eV.", "Its bands, in r²SCAN, touch or overlap only slightly, and that functional can close a real gap."]}, "run_times": {"relaxation_and_ground_state": ["The learned potential PET-MAD, first guess at the structure, which DFT may not use (12 atoms): 7 s on 4 vCPUs (AMD EPYC).", "r²SCAN single point, 3 runs (12 atoms): from 11 s (120 k-points, light settings) to 22 s (120 k-points, spin-polarised, light settings) on 4 vCPUs (Intel Xeon), summing to 50 s.", "r²SCAN single point (12 atoms, 320 k-points): 4 s on 16 vCPUs (AMD EPYC).", "r²SCAN relaxation (12 atoms, 144 k-points, 6 steps): 6 s on 16 vCPUs (AMD EPYC).", "r²SCAN single point with band energies, 3 runs (12 atoms, 168 k-points): from 4 s (bands at 36 k-points) to 21 s (bands at 432 k-points) on 16 vCPUs, summing to 36 s.", "Together these used 16 vCPU-minutes."]}}